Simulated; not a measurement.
{"formula": "Bi2S3", "space_group": "Pnma", "property": "how the gap and the moments change with volume and pressure", "method": {"name": "a calculation under pressure, starting from the crystal as relaxed in PBE+D3", "program": "our DFT code", "run_in": "PBE+D3", "as_run": ["Our DFT code calculated the response to pressure, in PBE+D3."], "in_general": "The crystal is held at 2% less and more volume, or 1% if its gap is narrow, with its shape and atoms relaxed, in the ground state's own method and magnetic order. The gap is that method's own, and not a hybrid's. No slope counts where the two sides differ widely, as when another band edge or spin state takes over. Our DFT code or VASP gives each cell's forces, stress, moments and levels. Our DFT code relaxes the atoms, and our own scripts do so for VASP, whose stress they correct for its cutoff. They also choose the cells and take differences."}, "notes": ["These calculations were built for searches that have targets. A number that is said to meet or count for no target, or not to be judged, is one that we don't rely on."], "values": {"gap's_slope_with_the_logarithm_of_the_volume_in_eV": null, "gap's_slope_with_pressure_in_meV_per_GPa": null, "least_direct_gap's_slope_with_the_logarithm_of_the_volume_in_eV": 2.98, "growth_of_the_moments_for_1%_more_volume_in_%": null, "bulk_modulus_under_hydrostatic_pressure_in_GPa": 40}, "structure": {"cell": {"a": 11.134, "b": 3.98, "c": 10.966}, "sites": [["Bi", "4c", 0.0053, 0.25, 0.1751], ["Bi", "4c", 0.3334, 0.25, 0.9684], ["S", "4c", 0.0505, 0.25, 0.6295], ["S", "4c", 0.2184, 0.25, 0.3044], ["S", "4c", 0.3776, 0.25, 0.5576]], "relaxed_in": "PBE+D3", "starting_structure": "a measured one from the Crystallography Open Database"}, "notes_on_the_results": {"notes": ["Our DFT code calculated the response to pressure, in PBE+D3.", "Under pressure: with 2% less and more volume (steps of 0.02 in ln V), and the shape and atoms relaxed, the pressure changes by +0.88 and −0.73 GPa, which is a bulk modulus of 40.2 GPa. Each 1% of volume changes a by 0.48%, b by 0.19% and c by 0.32%.", "The PBE+D3 gap changes by −53 meV when squeezed and by +65 meV when stretched. Those make no single slope. The squeezed side alone gives a dE/d ln V of 2.65 eV and the stretched side 3.24, and neither counts for a target.", "The least direct gap changes by −61 meV when squeezed and by +58 meV when stretched, so its dE/d ln V is 2.98 eV and its dE/dP is −74.0 meV per GPa."]}, "run_times": {"this_calculation": ["Our DFT code, PBE+D3 relaxation in a fixed cell, 8 runs (20 atoms, 90 k-points): from 26 s (4 steps) to 68 s (6 steps) on 16 vCPUs (Intel Xeon), summing to 6.2 min.", "Our DFT code, PBE+D3 single point with band energies, 3 runs (20 atoms, 20 k-points, bands at 27 k-points): 21 to 24 s each on 4 vCPUs (Intel Xeon), summing to 67 s.", "Together these used 1.7 vCPU-hours."]}}